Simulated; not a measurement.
{"formula": "GaUBr5", "space_group": "C2/c", "property": "Bader charges", "method": {"name": "r²SCAN+U (U = 1 eV on uranium), with Bader's analysis of the density", "program": "our DFT code", "known_error": "In our tests on over 100 crystals, our DFT code's and VASP's mean charges of an element differed by 0.01 e in the median, and by about 0.3 e at most, in perchlorates, where our DFT code's match a calculation with all the electrons."}, "notes": ["Sites are numbered by element in the order of the structure's list, and are given only where an element's atoms differ by 0.05 e or more.", "A Bader charge is not an oxidation state: in a salt it's usually smaller, and in an alloy it also counts how the atoms share the space.", "Our own script averages the atoms' charges, and gives any maximum of the density on a bond between two like atoms of a non-metal or metalloid to those atoms.", "The values leave out spin–orbit coupling.", "The remaining notes are on the crystal's structure and ground state.", "The ground state's moments on uranium are the spins alone, without the orbital moments that spin–orbit coupling brings. The real moments on uranium, and their order, may be quite different, or they may vanish.", "In our tests on UO₂, CeO₂ and CeF₃, the gap in r²SCAN+U was about 1 to 3 eV too narrow (against the measured gaps in Chen and Kaltsoyannis, J. Phys. Chem. C 126, 11426, 2022; Lukens et al., Chemical Science, 2023; and Itoh et al., Journal of Luminescence, 2009).", "With spin–orbit coupling a gap in r²SCAN+U is usually too narrow, so it needn't be nearer the real one than the gap without.", "r²SCAN+U can choose the wrong magnetic order, or give one to a crystal that really has none."], "caution": "The crystal's structure or ground state is in some doubt; see the notes after the results.", "structure": {"cell": {"a": 12.398, "b": 8.853, "c": 10.871, "beta": 114.84}, "sites": [["Ga", "4e", 0, 0.4968, 0.25], ["U", "4a", 0, 0, 0], ["Br", "4e", 0, 0.1116, 0.25], ["Br", "8f", 0.0782, 0.2861, 0.9713], ["Br", "8f", 0.2288, 0.0936, 0.64]], "relaxed_in": "r²SCAN+U (U = 1 eV on uranium)", "starting_structure": "a calculated one from the Alexandria database"}, "values": {"mean_charges_e": {"Ga": 0.74, "U": 2.25, "Br": -0.6}, "charges_of_unlike_sites_e": {"Br1": -0.65, "Br2": -0.6, "Br3": -0.57}, "mean_basin_volumes_Å3": {"Ga": 27.0, "U": 20.4, "Br": 41.4}}, "ground_state": {"method": "r²SCAN+U", "program": "our DFT code", "energy_above_hull_meV_per_atom": 148, "magnetic_order": "ferromagnetic", "kind_of_order_is_decided_in_this_method": false}, "notes_on_the_results": {"notes": ["The basins leave out 6% of the cell, where the density is under 0.001 electrons per bohr³.", "The remaining notes are on the crystal's structure and ground state.", "The magnetic order is undecided, since the lowest states are too close to rank with confidence.", "The gap depends on the order: in r²SCAN+U and on the same k-points, another state, with opposed spins and no net moment, has a gap that is 0.06 eV wider."]}, "run_times": {"this_property": ["Our DFT code, r²SCAN+U single point with Bader charges (14 atoms, 96 k-points, spin-polarised): 23 s on 16 vCPUs (AMD EPYC)."]}}